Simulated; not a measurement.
{"material": "amorphous Ge₁₈Ga₁₄Se₆₈", "nominal_atomic_percent": {"Ga": 14.0, "Ge": 18.0, "Se": 68.0}, "how_its_cells_were_made": "A learned potential (a NEP) cooled 6 melts of about 100 atoms (starting temperature 1200 K) at 0.7 K/ps, under 0.3 GPa, and another, PET-MAD, annealed them. VASP, in r²SCAN+rVV10 without spin, then relaxed each glass's atoms and volume at 0 K. The melts were cooled under a load, which was chosen to bring six trial glasses near their measured densities. So fast a quench leaves more disorder than a real glass has, and the composition may really crystallise or unmix.", "cell": "Number 6 of 6. One cell's values scatter about the glass's.", "atoms_in_the_cell": {"Ga": 14, "Ge": 18, "Se": 68}, "structure": {"method": "A learned potential's quench, last relaxed in r²SCAN+rVV10 by our DFT code.", "cubic_cell_side_angstrom": 14.354, "positions_angstrom": {"Ga": [[12.01, 2.94, 11.42], [12.2, 6.12, 2.81], [3.86, 11.21, 6.22], [10.01, 6.15, 11.53], [11.48, 11.01, 8.32], [7.35, 13.88, 3.22], [2.27, 10.68, 9.57], [0.58, 10.65, 12.15], [7.76, 12.7, 14.18], [2.78, 12.82, 11.64], [0.66, 13.19, 0.4], [5.98, 1.2, 0.13], [9.65, 12.74, 10.43], [6.74, 5.48, 10.49]], "Ge": [[14.24, 2.69, 14.08], [1.62, 9.88, 3.79], [12.7, 0.86, 5.34], [14.16, 3.22, 2.69], [9.2, 3.21, 13.28], [10.35, 10.01, 12.49], [3.3, 8.11, 1.01], [5.51, 2.05, 3.89], [2.88, 1.9, 9.84], [10.46, 8.69, 2.69], [10.29, 13.85, 7.67], [10.67, 6.07, 5.51], [6.14, 4.25, 0.81], [4.09, 0.65, 7.25], [13.92, 12.9, 3.87], [4.66, 6.67, 13.17], [8.05, 10.54, 2.55], [11.56, 7.59, 8.57]], "Se": [[1.87, 0.57, 8.2], [4.75, 3.07, 13.68], [10.11, 5.29, 13.8], [10.3, 11.86, 6.43], [4.33, 11.71, 10.32], [12.01, 7.26, 10.88], [4.75, 7.89, 2.9], [9.81, 12.44, 12.78], [4.46, 5.8, 11.01], [8.98, 13.87, 1.5], [11.83, 13.98, 3.53], [10.7, 1.46, 12.79], [6.52, 4.82, 8.11], [3.72, 2.21, 5.45], [3.35, 11.44, 3.87], [11.62, 7.56, 1.0], [3.07, 6.62, 3.94], [4.98, 8.3, 8.41], [9.78, 10.33, 10.01], [7.59, 1.41, 4.72], [6.32, 14.0, 12.8], [9.28, 8.24, 7.89], [12.49, 2.25, 1.28], [11.83, 7.98, 4.61], [1.23, 9.03, 1.62], [13.06, 9.3, 7.94], [13.6, 4.38, 12.57], [4.31, 9.0, 13.38], [13.21, 1.88, 9.64], [6.78, 6.28, 14.21], [5.11, 0.29, 2.24], [5.13, 1.65, 9.23], [2.71, 0.92, 12.18], [6.9, 10.59, 0.5], [1.71, 2.79, 1.24], [7.12, 11.78, 4.32], [1.21, 13.99, 2.56], [0.08, 5.55, 2.61], [5.31, 13.11, 6.74], [10.0, 4.11, 10.09], [2.05, 8.16, 5.41], [2.88, 5.92, 0.18], [14.21, 13.56, 6.16], [1.93, 4.05, 10.11], [5.65, 9.53, 6.54], [13.68, 10.57, 3.95], [10.39, 10.99, 2.27], [12.88, 10.47, 13.48], [12.73, 12.65, 0.04], [10.83, 1.55, 6.64], [8.02, 7.36, 11.06], [0.37, 0.57, 12.84], [2.26, 11.7, 13.77], [7.98, 3.27, 11.09], [13.98, 2.84, 5.01], [0.64, 12.44, 10.52], [1.79, 10.81, 7.26], [4.78, 6.18, 7.39], [12.07, 5.58, 7.37], [10.54, 4.6, 3.72], [8.2, 8.23, 3.14], [11.9, 13.23, 9.41], [7.97, 2.61, 0.92], [1.42, 8.85, 10.92], [8.4, 14.2, 9.05], [8.54, 6.58, 6.44], [5.38, 4.3, 3.07], [0.01, 3.72, 8.8]]}}, "density": {"method": "The volume that VASP's r²SCAN+rVV10 gave after the learned potential's quench.", "known_error": "It was about 4% under the measured density in 32 chalcogenide glasses and films.", "g_per_cm3": 4.3}, "thermal_conductivity": {"method": "Calculated by the harmonic theory of Allen and Feldman, in r²SCAN+rVV10 without spin, by our plane-wave PAW DFT code. That relaxed the cell's atoms again at its volume, to 0.003 eV/Å, and found its force constants by perturbation theory, at 420 eV and Γ. They were interpolated to 4×4×4 wavevectors. The long-ranged forces of the Born charges are left out in this cell, where the filled and empty levels at that k-point, which may be a defect's, lie within 0.5 eV, and the levels there are smeared by 0.05 eV. A mode's diffusivity sums its couplings to the others by the heat flux, and we gave that sum's delta function a Gaussian's standard deviation of 0.42 meV, which is four spacings of the lower half of the modes. The modes have Bose–Einstein statistics, and the structure is frozen at every temperature. Anharmonicity, the long free paths of sound waves, any electrons' heat and a film's interfaces are left out.", "known_error": "It usually reads low, and it failed its check on changes. For about 35 chalcogenide glasses and films at room temperature, it gave a median of about 0.75 of the measured value, and 0.6 to 1.15 for eight in ten. Most bulk selenides read about 0.7, as did Ge₂Sb₂Te₅, the best-measured film, while one laboratory's films and two Te-rich glasses mostly read high. It followed the changes among bulk Ge–Ga–Se glasses, but among like tellurides it did worse than assuming none. Other temperatures are unchecked, and many such glasses soften or crystallise below 600 K.", "at_300_k_w_per_m_k": 0.15, "along_x_y_and_z_at_300_k_w_per_m_k": [0.122, 0.154, 0.174], "by_temperature_w_per_m_k": {"100 K": 0.133, "150 K": 0.142, "200 K": 0.147, "250 K": 0.149, "300 K": 0.15, "400 K": 0.151, "500 K": 0.152, "600 K": 0.152}}, "run_times": ["r²SCAN+rVV10 relaxation, perturbation theory and Allen–Feldman sums in our DFT code (100 atoms): 3,454 s on 16 vCPUs (AMD EPYC)."]}